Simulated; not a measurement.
{"formula": "Y3Cu3Zn", "space_group": "C2/m", "property": "orbital make-up of the electronic states", "method": {"name": "r²SCAN, with Löwdin's projections of the states", "program": "our DFT code", "known_error": "In our tests on 61 crystals, our DFT code and VASP agreed within 0.05 eV on a centre and 1 point on a share nine times in ten, but another choice of orbitals often changes a share by 10 to 60% of itself, and typically moves a centre by 0.1 eV, or by 0.3 for an early metal's d and 0.7 for a metal's p."}, "notes": ["Our DFT code projects the states on free atoms' orbitals, made orthogonal by Löwdin's method, and our own script averages over energy, so counts and shares are approximate.", "A shell's centre is the mean energy of the middle 80% of its filled states, over all its element's atoms, and its marks are the means around their 10% and 90% points. Its count includes its share of the bonds, so a formally empty shell has one too.", "In our tests against measurement (in arXiv:1505.05245 and arXiv:2007.11150), r²SCAN put the d states of Zn and Cd 1.6 to 3.2 eV too high.", "Energies are from the Fermi level, and states are counted down to −12 eV, or −17 for Y 4d and Zn 3d. A shell may have gaps between its marks, so its centre is a mean and needn't be a level. Weight in a distant band can pull a mark far out, and the centre too.", "Densities of states are of both spins, and are converged to about 5%, except beside narrow peaks and in dips. Those at the Fermi level are averaged over about 0.1 eV, so beside a steep edge they take in its tail.", "The rest of the states lies in shells that aren't named, such as most elements' outer s, or in no orbital, as between the atoms. Most metals' empty p shells aren't projected on, so their neighbours' counts and shares take in part of that weight.", "The d shell of Y is wide enough to take in part of the neighbours' states, so its weight in the filled states and at the Fermi level can be too high."], "caution": "The crystal's structure or ground state is in some doubt; see the notes after the results.", "structure": {"cell": {"a": 10.103, "b": 4.163, "c": 14.417, "beta": 108.97}, "sites": [["Y", "4i", 0.0385, 0, 0.39], ["Y", "4i", 0.106, 0, 0.9216], ["Y", "4i", 0.2503, 0, 0.2334], ["Cu", "4i", 0.3694, 0, 0.4564], ["Cu", "4i", 0.3993, 0, 0.922], ["Cu", "4i", 0.4571, 0, 0.7657], ["Zn", "4i", 0.2544, 0, 0.603]], "relaxed_in": "r²SCAN", "starting_structure": "a calculated one from the Alexandria database"}, "values": {"filled_shells": {"Y 4d": {"electrons_per_atom": 2.2, "centre_eV": -1.85, "lower_mark_eV": -4.5, "upper_mark_eV": -0.2}, "Cu 3d": {"electrons_per_atom": 9.7, "centre_eV": -3.3, "lower_mark_eV": -3.8, "upper_mark_eV": -2.7}, "Zn 3d": {"electrons_per_atom": 9.9, "centre_eV": -7.46, "lower_mark_eV": -7.6, "upper_mark_eV": -7.3}}, "states_at_the_fermi_level_per_eV_per_atom": 0.85, "mean_states_per_eV_per_atom_in_ranges_from_the_fermi_level": {"−1.5 to 0 eV": 0.56, "−0.3 to 0 eV": 0.8, "0 to 0.3 eV": 0.87, "0 to 1.5 eV": 0.88}, "shares_at_the_fermi_level_percent": {"Y 4d": 64, "Cu 3d": 5, "the rest": 31}, "states_at_the_fermi_level_per_eV_per_atom_of_its_element": {"Y 4d": 1.27, "Cu 3d": 0.092, "Zn 3d": 0.011}}, "ground_state": {"method": "r²SCAN", "program": "our DFT code", "energy_above_hull_meV_per_atom": 33, "magnetic_order": "ferromagnetic", "kind_of_order_is_decided_in_this_method": false}, "notes_on_the_results": {"notes": ["Within 1.5 eV of the Fermi level the density of states, per eV and atom and averaged over about 0.1 eV, is highest (1.10) at +0.90 eV. It stays above half of that from −0.53 to +1.48 eV. Within 1.5 eV of the Fermi level it is lowest (0.38) at the lower end of that range.", "The remaining notes are on the crystal's structure and ground state.", "DFT often gives a metal weak moments that the real one lacks, so this one's may not be real."]}, "run_times": {"this_property": ["Our DFT code, r²SCAN single point with density of states (14 atoms, 9×9×9 k-mesh, 17×17×17 k-mesh for the density of states, spin-polarised): 7.6 min on 16 vCPUs (AMD EPYC).", "Our DFT code, r²SCAN single point with density of states (14 atoms, 14×14×14 k-mesh, 17×17×17 k-mesh for the density of states, spin-polarised): 20 min on 32 vCPUs (Intel Xeon).", "Together these used 12 vCPU-hours."]}}